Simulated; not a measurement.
{"formula": "Cd3ZnO4", "space_group": "Pmn2_1", "property": "dielectric response", "method": {"name": "r²SCAN perturbation theory, at 0 K", "program": "dft", "known_error": "In our tests against measurements, in r²SCAN, electronic permittivities were typically 5% off (81 crystals)."}, "notes": ["The remaining notes are on the crystal's structure and ground state.", "The gap of an oxide of Zn, Cd, In or tetravalent Sn in r²SCAN is often half the real one."], "caution": "Some of these results are doubtful; see the notes after them.", "structure": {"cell": {"a": 7.052, "b": 6.117, "c": 5.57}, "sites": [["Cd", "2a", 0, 0.1581, 0], ["Cd", "4b", 0.2477, 0.3307, 0.498], ["Zn", "2a", 0, 0.8292, 0.4963], ["O", "2a", 0, 0.1361, 0.6028], ["O", "2a", 0, 0.8259, 0.1433], ["O", "4b", 0.233, 0.6771, 0.6003]], "relaxed_in": "r²SCAN", "starting_structure": "a calculated one from the Alexandria database"}, "values": {"static_permittivity": null, "electronic_permittivity": null, "ionic_permittivity": null, "refractive_index": null, "principal_refractive_indices": null, "birefringence": null, "reflectance_below_the_gap": null, "electronic_polarisability_Å3_per_formula_unit": null, "static_permittivity_tensor": null, "electronic_permittivity_tensor": null, "born_charges_e": null, "infrared_active_frequencies_cm-1": null, "permittivity_that_each_adds": null, "other_optical_frequencies_cm-1": null, "highest_polar_longitudinal_frequency_cm-1": null}, "ground_state": {"method": "r²SCAN", "program": "dft", "energy_above_hull_meV_per_atom": 62, "magnetic_order": "none"}, "notes_on_the_results": {"notes": ["The k-mesh may be coarse for the vibrations. It wasn't refined further, since a small error in their forces would change the static permittivity by under 4%.", "The numbers that follow are only as calculated, and are too unsure to count as results. In r²SCAN the least direct gap is only 0.27 eV, under our limit of 0.3 eV, below which the response to a field may not be converged.", "Electronic permittivity ε∞, with the ions held: 7.15 along a, 7.10 along b and 6.52 along c, with a mean of 6.92. Well below the gap and above the vibrations, the mean gives a refractive index of 2.631, and the birefringence is 0.121. The least direct gap is only 0.27 eV in r²SCAN, whose gaps are usually too narrow, so the electronic permittivity and the figures that grow with it may be too large. In our tests r²SCAN's ε∞ was 7% above measurement in GaAs, but 29% in Cu₂O, whose band edge has d states.", "Born charges in e, as means over directions: Cd1 +2.33, Cd2 +2.32, Zn +2.24, O1 −2.31, O2 −2.28, O3 −2.32. For a shift and a field along c they are +2.31, +2.32, +2.16, −2.29, −2.27 and −2.28.", "Static permittivity, with the ions free and the cell held: 12.2 along a, 12.0 along b and 12.4 along c, with a mean of 12.2. Of the 5.29 that the ions add to the mean permittivity, 1.83 comes from the vibration at 324 cm⁻¹ (kinetic energy 86% O), 1.54 from that at 358 cm⁻¹ (86% O) and 1.42 from that at 360 cm⁻¹ (87% O). The polar vibrations' mean frequency, weighted by what each adds and taken over inverse squares, is 342 cm⁻¹. That leaves out those under 190 cm⁻¹, which together add only 0.07.", "Optical vibrations at Γ, without the longitudinal shift, run from 50 to 513 cm⁻¹, and number 45. The lowest optical vibration's kinetic energy is 87% Cd, and the highest one's 98% O. With the field that a long polar wave brings, the highest frequency in any direction is 513 cm⁻¹."]}, "run_times": {"this_property": ["r²SCAN DFPT Γ-point phonons, permittivity and Born charges with their ground state (16 atoms, 160 k-points, 1,848-point k-mesh for the density and further k-points of its own for the field's response): 14 s on one H100 GPU."]}}